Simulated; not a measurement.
{"material": "amorphous As₃₉Se₆₁", "nominal_atomic_percent": {"As": 39.0, "Se": 61.0}, "how_its_cells_were_made": "A learned potential (a NEP) cooled 6 melts of about 100 atoms (starting temperature 1200 K) at 0.7 K/ps, under 0.3 GPa, and another, PET-MAD, annealed them. VASP, in r²SCAN+rVV10 without spin, then relaxed each glass's atoms and volume at 0 K. The melts were cooled under a load, which was chosen to bring six trial glasses near their measured densities. So fast a quench leaves more disorder than a real glass has, and the composition may really crystallise or unmix.", "cell": "Number 2 of 6. One cell's values scatter about the glass's.", "atoms_in_the_cell": {"As": 40, "Se": 62}, "structure": {"method": "A learned potential's quench, last relaxed in r²SCAN+rVV10 by our DFT code.", "cubic_cell_side_angstrom": 14.434, "positions_angstrom": {"As": [[6.36, 6.45, 5.95], [8.04, 13.27, 7.63], [12.47, 12.11, 6.08], [12.48, 12.73, 2.71], [7.39, 9.24, 3.48], [5.53, 13.16, 7.56], [0.59, 4.24, 0.49], [13.38, 7.3, 8.51], [3.92, 8.9, 1.63], [9.71, 10.86, 0.99], [2.16, 5.84, 3.22], [6.53, 3.95, 2.2], [2.48, 2.13, 4.91], [8.43, 1.4, 13.17], [8.03, 0.7, 2.32], [5.21, 13.68, 3.74], [1.66, 13.56, 3.54], [14.3, 13.56, 11.34], [11.03, 8.13, 11.29], [9.52, 4.18, 3.79], [1.95, 9.25, 10.79], [6.83, 3.44, 11.33], [1.77, 0.03, 7.93], [2.32, 10.03, 14.23], [5.25, 9.87, 11.97], [14.41, 10.97, 8.89], [9.73, 1.76, 6.13], [13.67, 0.82, 14.43], [12.68, 6.87, 1.5], [5.48, 6.46, 11.79], [6.65, 13.23, 12.39], [7.63, 9.53, 7.98], [12.4, 5.1, 4.81], [0.43, 3.42, 7.83], [12.31, 11.03, 12.79], [2.14, 2.14, 12.36], [14.04, 8.16, 4.82], [8.28, 7.9, 13.55], [9.11, 4.42, 10.98], [11.47, 2.19, 9.25]], "Se": [[14.0, 6.25, 14.01], [7.51, 7.75, 11.23], [11.32, 0.57, 7.49], [4.51, 1.69, 12.58], [4.21, 9.05, 9.92], [12.76, 12.51, 9.79], [3.55, 12.6, 2.34], [12.04, 10.79, 4.08], [6.09, 1.74, 1.35], [0.29, 1.46, 9.25], [2.67, 4.15, 13.63], [8.67, 14.17, 11.45], [12.52, 4.01, 7.99], [2.12, 12.75, 9.53], [8.34, 6.06, 7.3], [7.27, 3.5, 4.48], [5.51, 4.94, 9.94], [9.41, 8.81, 2.22], [6.13, 9.64, 1.37], [10.4, 6.84, 13.25], [13.14, 8.92, 12.06], [3.61, 4.2, 4.45], [12.94, 14.05, 4.71], [7.35, 6.88, 3.77], [8.42, 14.27, 5.48], [3.94, 6.57, 1.48], [0.2, 2.55, 5.59], [3.54, 1.65, 8.47], [9.61, 0.27, 0.49], [12.4, 9.45, 8.33], [12.53, 4.61, 2.42], [5.77, 8.64, 6.66], [0.19, 8.01, 2.46], [5.34, 1.05, 7.03], [8.87, 4.2, 1.49], [0.18, 11.7, 12.92], [1.57, 0.36, 13.9], [9.38, 8.13, 7.14], [11.74, 7.43, 4.68], [3.67, 11.52, 12.93], [8.85, 10.25, 13.24], [13.56, 3.02, 13.48], [7.01, 12.93, 2.29], [9.24, 3.05, 8.96], [3.1, 7.4, 4.83], [12.32, 14.38, 12.6], [5.0, 12.05, 5.5], [0.23, 5.83, 5.36], [11.98, 6.23, 10.2], [6.42, 4.79, 13.3], [0.33, 12.47, 1.89], [10.15, 2.98, 12.59], [0.33, 11.68, 6.61], [6.61, 11.47, 10.76], [12.08, 10.36, 0.72], [4.93, 14.32, 11.1], [1.25, 7.43, 9.35], [10.76, 2.05, 3.97], [2.36, 8.06, 12.91], [8.61, 11.2, 6.55], [3.03, 9.52, 3.8], [1.84, 1.44, 2.7]]}}, "density": {"method": "The volume that VASP's r²SCAN+rVV10 gave after the learned potential's quench.", "known_error": "It was about 4% under the measured density in 32 chalcogenide glasses and films.", "g_per_cm3": 4.36}, "thermal_conductivity": {"method": "Calculated by the harmonic theory of Allen and Feldman, in r²SCAN+rVV10 without spin, by our plane-wave PAW DFT code. That relaxed the cell's atoms again at its volume, to 0.003 eV/Å, and found its force constants by perturbation theory, at 300 eV and Γ. They were interpolated to 4×4×4 wavevectors, with the long-ranged forces of the Born charges. A mode's diffusivity sums its couplings to the others by the heat flux, and we gave that sum's delta function a Gaussian's standard deviation of 0.37 meV, which is four spacings of the lower half of the modes. The modes have Bose–Einstein statistics, and the structure is frozen at every temperature. Anharmonicity, the long free paths of sound waves, any electrons' heat and a film's interfaces are left out.", "known_error": "It usually reads low, and it failed its check on changes. For about 35 chalcogenide glasses and films at room temperature, it gave a median of about 0.75 of the measured value, and 0.6 to 1.15 for eight in ten. Most bulk selenides read about 0.7, as did Ge₂Sb₂Te₅, the best-measured film, while one laboratory's films and two Te-rich glasses mostly read high. It followed the changes among bulk Ge–Ga–Se glasses, but among like tellurides it did worse than assuming none. Other temperatures are unchecked, and many such glasses soften or crystallise below 600 K.", "cautions": ["Some of these results are doubtful; see the notes after them."], "at_300_k_w_per_m_k": 0.154, "along_x_y_and_z_at_300_k_w_per_m_k": [0.159, 0.161, 0.142], "by_temperature_w_per_m_k": {"100 K": 0.136, "150 K": 0.146, "200 K": 0.15, "250 K": 0.153, "300 K": 0.154, "400 K": 0.155, "500 K": 0.156, "600 K": 0.156}, "notes_on_the_results": {"cautions": ["In this cell, some interpolated modes away from Γ are imaginary, and are left out."]}}, "dielectric_response": {"method": "Perturbation theory in r²SCAN+rVV10 by our DFT code, on one shifted k-point, with the ions' part from the harmonic modes at Γ. One soft mode can dominate that part in a cell.", "known_error": "These weren't checked against measurements, and defect levels in a quenched cell's gap can inflate them. In 99 chalcogenide cells the electronic constant was a median 6% above that of a method in VASP, and the static one 9%.", "electronic_dielectric_constant": 7.99, "static_dielectric_constant": 12.4, "mean_born_charges_e": {"As": 1.77, "Se": -1.14}}, "run_times": ["r²SCAN+rVV10 relaxation, perturbation theory with a field and Allen–Feldman sums in our DFT code (102 atoms): 1,281 s on 16 vCPUs (AMD EPYC)."]}